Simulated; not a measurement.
{"formula": "SrWNiP2", "space_group": "I-4m2", "property": "relaxed structure and formation energy", "method": {"name": "r²SCAN", "program": "dft", "known_error": "On compounds other than oxides and halides in our tests, it missed measured formation enthalpies by 0.06 eV per atom and volumes by 1.6% on average. Its competing phases and elements may have used any of our builds. Put on one zero, their energies agreed within 0.13 meV per atom in nine of ten, but about one magnetic run in fifty ended in another state."}, "notes": ["A learned potential took the relaxation's first steps, and DFT finished it. No distortion of lower symmetry was looked for, except any that an order of spins or orbitals brings, so the crystal may be unstable against one.", "The values with spin–orbit coupling rest on a further run, with no atom moved. All the others leave it out.", "The hull is built from a list of measured and predicted phases of these elements, in the same method. Most of those were relaxed by a learned potential and then loosely by DFT, which in a few left the potential's cell as it was.", "In our tests the cohesive energies of 22 transition metals missed by 0.4 eV per atom on average, and a compound carries its elements' errors in proportion.", "The states at the Fermi level are averaged over about 0.1 eV.", "Our list of phases has no other structure of this formula, so none was compared."], "values": {"formation_energy_eV_per_atom": -0.737, "energy_above_hull_meV_per_atom": 41, "cohesive_energy_eV_per_atom": 4.97, "band_gap_eV": 0.0, "states_at_fermi_level_per_eV_per_atom": 0.43, "unenhanced_sommerfeld_coefficient_mJ_per_K2_per_mol_of_atoms": 1.01, "density_g_per_cm3": 6.99, "volume_Å3_per_atom": 18.63, "magnetic_order": "none", "formation_energy_with_spin_orbit_eV_per_atom": -0.727, "band_gap_with_spin_orbit_eV": 0.0, "states_at_fermi_level_with_spin_orbit_per_eV_per_atom": 0.43, "dimensions_of_bonding": 3, "is_polar": false, "nearest_neighbours_Å": {"Ni–P": 2.34, "W–P": 2.34, "Sr–P": 3.28}, "neighbours": {"Sr": "8 P at 3.28 Å [SrP₈ cube]", "W": "4 P at 2.34 Å and 4 Ni at 2.76 Å [WP₄ tetrahedron]", "Ni": "4 P at 2.34 Å and 4 W at 2.76 Å [NiP₄ tetrahedron]", "P": "2 W at 2.34 Å, 2 Ni at 2.34 Å and 4 Sr at 3.28 Å"}, "shortest_distances_of_other_pairs_Å": {"Sr–W": 3.63, "Sr–Ni": 3.63, "Sr–Sr": 3.9, "W–W": 3.9, "Ni–Ni": 3.9}, "lowest_mixture_of_other_formulas": [{"formula": "SrNi5P3", "space_group": "Cmcm", "share_of_atoms": 0.36, "formation_energy_eV_per_atom": -0.764, "structure_is_from": "the Materials Project"}, {"formula": "SrP", "space_group": "P-62m", "share_of_atoms": 0.32, "formation_energy_eV_per_atom": -1.251, "structure_is_from": "the Materials Project"}, {"formula": "WP", "space_group": "P-6m2", "share_of_atoms": 0.24, "formation_energy_eV_per_atom": -0.426, "structure_is_by_analogy": true}, {"formula": "W", "share_of_atoms": 0.08}], "energy_above_that_mixture_meV_per_atom": 41}, "structure": {"cell": {"a": 3.901, "c": 12.24}, "sites": [["Sr", "2a", 0, 0, 0], ["W", "2c", 0, 0.5, 0.25], ["Ni", "2d", 0, 0.5, 0.75], ["P", "4e", 0, 0, 0.3553]], "relaxed_in": "r²SCAN", "before_relaxation": {"source": "a calculated one from the Alexandria database", "space_group": "I-4m2", "cell": {"a": 3.931, "c": 12.199}, "sites": [["Sr", "2a", 0, 0, 0], ["W", "2c", 0, 0.5, 0.25], ["Ni", "2d", 0, 0.5, 0.75], ["P", "4e", 0, 0, 0.3567]]}}, "notes_on_the_results": {"notes": ["Through its 8 P, Sr shares faces with 4 Sr, edges with 4 Sr, 4 W and 4 Ni, and corners with 8 W and 8 Ni. Through its 4 P, W shares edges with 4 Sr and 4 Ni, and corners with 8 Sr and 4 W (W–P–W 113°). Through its 4 P, Ni shares edges with 4 Sr and 4 W, and corners with 8 Sr and 4 Ni (Ni–P–Ni 113°).", "The formation energy is relative to fcc Sr (ferromagnetic in r²SCAN, unlike the real metal; the moments lower that metal by about 8 meV per Sr atom), bcc W, ferromagnetic fcc Ni and black P (measured enthalpies usually start from red P or else from white P, which lies higher).", "No lower state came from starting with parallel or opposed spins."]}, "run_times": {"relaxation_and_ground_state": ["The learned potential PET-OMat, first guess at the structure, which DFT may not use (5 atoms): 9 s on 4 vCPUs (AMD EPYC).", "r²SCAN single point, 10 runs: from 6 s (5 atoms, 400 k-points, light settings) to 18 s (10 atoms, 196 k-points, spin-polarised, light settings) on 4 vCPUs (AMD EPYC), summing to 98 s.", "r²SCAN single point (10 atoms, 288 k-points, spin-polarised, light settings): 13 s on 16 vCPUs (AMD EPYC).", "r²SCAN relaxation (5 atoms, 400 k-points, 5 steps): 14 s on 4 vCPUs (AMD EPYC).", "r²SCAN single point with band energies (5 atoms, 512 k-points, bands at 210 k-points): 19 s on 4 vCPUs (AMD EPYC).", "r²SCAN single point with density of states (5 atoms, 243 k-points, 1,944-point k-mesh for the density of states): 9 s on 4 vCPUs (AMD EPYC).", "r²SCAN+SOC single point with density of states (5 atoms, 243 k-points, 1,944-point k-mesh for the density of states): 13 s on 16 vCPUs (AMD EPYC).", "Together these used 17 vCPU-minutes."]}}